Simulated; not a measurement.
{"formula": "Tl2CaO2", "space_group": "R-3m", "property": "refractive index and optical absorption", "method": {"name": "r²SCAN+rVV10 by independent particles, moved to HSE06's gap, without excitons, local fields, phonons or spin–orbit coupling", "program": "dft", "known_error": "In our tests on 54 crystals with direct gaps over 1.2 eV, it missed the refractive index measured below the gap by 3% on average, while Abbe numbers were about a quarter too high, and absorption near the edge was often only half the measured."}, "notes": ["Local fields would lower the index and the absorption most for light polarised perpendicular to its layers. In our tests on four layered semiconductors, that index less the one within the layers was 0.2 to 0.6 too high, so a large birefringence may be half the real one, and a small one many times too small or of the wrong sign. If p, d or f levels of Tl form a band edge, spin–orbit coupling mixes them, which can brighten a weak or forbidden transition, though not one that parity forbids, and can shrink the spread between polarisations.", "The onsets share the error of HSE06's gap. In our tests on 150 semiconductors to which it gave 1 to 4 eV, HSE06 missed the measured gap by 0.3 eV on average, and was up to about 1 eV too narrow in ionic ones.", "Coordinates of k are in the reciprocal axes of the conventional cell.", "The remaining notes are on the crystal's structure and ground state.", "The gap in r²SCAN+rVV10 is typically 20 to 30% too narrow, by our tests."], "caution": "Some of these results are doubtful; see the notes after them.", "structure": {"cell": {"a": 3.451, "c": 27.499}, "sites": [["Tl", "6c", 0, 0, 0.2289], ["Ca", "3a", 0, 0, 0], ["O", "6c", 0, 0, 0.3804]], "relaxed_in": "r²SCAN+rVV10", "starting_structure": "a guess, made by putting other elements into another crystal's structure, and relaxing or resizing it with learned potentials"}, "values": {"refractive_index_at_long_wavelengths": 2.61, "electronic_permittivity": 6.83, "refractive_index_at_589_nm": 2.93, "refractive_index_at_589_nm_by_polarisation": {"across c": 2.99, "along c": 2.8}, "birefringence_at_long_wavelengths": 0.114, "birefringence_at_589_nm": 0.193, "abbe_number": null, "onset_of_direct_absorption_at_1_per_μm_eV": 2.44, "onset_above_band_gap_eV": 0.13, "onset_of_direct_absorption_at_10_per_μm_eV": 2.93, "direct_absorption_at_589_nm_per_μm": 0, "efficiency_of_an_ideal_solar_cell_0.5_μm_thick_by_direct_absorption_percent": 13.1}, "ground_state": {"method": "r²SCAN+rVV10", "program": "dft", "energy_above_hull_meV_per_atom": 0, "magnetic_order": "none"}, "notes_on_the_results": {"notes": ["Every transition is moved up by 0.33 eV, which makes the least direct gap 2.33 eV, as in HSE06. That is also its band gap, to within 0.02 eV.", "The transition across r²SCAN+rVV10's least direct gap, at the zone-boundary point k = (0.5, 0, 0.5), is forbidden or nearly so: its Kane energy 2|p|²/m is under 0.01 eV. The first transition at that point whose mean Kane energy is 1 eV or more lies 0.64 eV higher.", "Some polarisation reaches 1 per μm at 2.42 eV, and at 2.59 eV all of them do, a spread of 0.17 eV. By axis, it is first reached at 2.42 eV across c and 2.59 eV along c.", "Up to 9 eV, the mean ε₂, smoothed by 0.1 eV, has peaks of 13 at 3.6 eV, 8.4 at 4.8 eV and 5.0 at 7.2 eV.", "The mean index rises by 0.4013 from 656 to 486 nm, for an Abbe number of 4.8, which doesn't count, since the crystal absorbs at or near those wavelengths.", "Sunlight (AM1.5G) offers 8.7 mA/cm² above the band gap of 2.32 eV, of which a film 500 nm thick on a mirror, with no reflection at its front, absorbs 7.1. With only the radiative loss of a perfect absorber with that gap, a film's efficiency would be 13.1%.", "Spin–orbit coupling, which is left out, narrows the least direct gap by 0.06 eV, and may move the onsets by as much."]}, "run_times": {"this_property": ["HSE06 single point with band energies (5 atoms, 98 k-points, bands at 4 k-points): 9 s on 16 vCPUs (AMD EPYC).", "r²SCAN+rVV10 single point with independent-particle optics (5 atoms, 169 k-points, 49 bands, k·p interpolation between the k-points): 10 s on 4 vCPUs (AMD EPYC).", "r²SCAN+rVV10 single point with independent-particle optics (5 atoms, 169 k-points, 1 k-point for the optics, 14 empty bands): 6 s on 4 vCPUs (AMD EPYC).", "Together these used 3.5 vCPU-minutes."]}}